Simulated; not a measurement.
{"formula": "C10H14ClN3O2", "space_group": "Cc", "property": "Bader charges", "method": {"name": "r²SCAN+rVV10, with Bader's analysis of the density", "program": "our DFT code", "known_error": "In our tests on over 100 crystals, our DFT code's and VASP's mean charges of an element differed by 0.01 e in the median, and by about 0.3 e at most, in perchlorates, where our DFT code's match a calculation with all the electrons."}, "notes": ["Sites are numbered by element in the order of the structure's list, and are given only where an element's atoms differ by 0.05 e or more.", "A Bader charge is not an oxidation state: in a salt it's usually smaller, and in an alloy it also counts how the atoms share the space.", "Our own script averages the atoms' charges, and gives any maximum of the density on a bond between two like atoms of a non-metal or metalloid to those atoms.", "The remaining notes are on the crystal's structure and ground state.", "In a crystal of molecules, the gap in r²SCAN+rVV10 was typically 35 to 45% narrower than by G₀W₀ in our tests."], "structure": {"cell": {"a": 9.402, "b": 15.494, "c": 7.883, "beta": 107.87}, "sites": [["C", "4a", 0, 0.0009, 0], ["C", "4a", 0.0037, 0.0896, 0.4935], ["C", "4a", 0.0606, 0.4943, 0.2], ["C", "4a", 0.2814, 0.4941, 0.095], ["C", "4a", 0.3407, 0.0819, 0.8049], ["C", "4a", 0.3467, 0.0079, 0.2987], ["C", "4a", 0.3903, 0.4571, 0.5494], ["C", "4a", 0.3949, 0.3652, 0.0371], ["C", "4a", 0.4481, 0.1285, 0.7574], ["C", "4a", 0.4577, 0.0475, 0.2458], ["H", "4a", 0.0835, 0.0397, 0.9661], ["H", "4a", 0.0901, 0.1236, 0.456], ["H", "4a", 0.1517, 0.2582, 0.7285], ["H", "4a", 0.1713, 0.3999, 0.6414], ["H", "4a", 0.1951, 0.259, 0.5463], ["H", "4a", 0.2029, 0.3745, 0.1192], ["H", "4a", 0.215, 0.2196, 0.2611], ["H", "4a", 0.2566, 0.1152, 0.8483], ["H", "4a", 0.267, 0.048, 0.337], ["H", "4a", 0.3692, 0.2298, 0.4094], ["H", "4a", 0.3868, 0.3873, 0.5544], ["H", "4a", 0.3868, 0.2956, 0.0359], ["H", "4a", 0.4493, 0.1986, 0.7601], ["H", "4a", 0.4663, 0.1171, 0.2401], ["O", "4a", 0.1535, 0.2926, 0.6258], ["O", "4a", 0.2651, 0.2126, 0.3889], ["N", "4a", 0.0566, 0.4084, 0.2059], ["N", "4a", 0.173, 0.467, 0.6466], ["N", "4a", 0.2877, 0.4071, 0.086], ["Cl", "4a", 0.0977, 0.2219, 0.975]], "relaxed_in": "r²SCAN+rVV10", "starting_structure": "a measured one from the Crystallography Open Database"}, "values": {"mean_charges_e": {"C": 0.3, "H": 0.31, "O": -1.26, "N": -1.36, "Cl": -0.77}, "charges_of_unlike_sites_e": {"C1": -0.02, "C2": 0.02, "C3": 1.01, "C4": 1.06, "C5": -0.03, "C6": -0.03, "C7": 0.01, "C8": 0.45, "C9": 0.56, "C10": -0.01, "H1": 0.1, "H2": 0.11, "H3": 0.6, "H4": 0.55, "H5": 0.64, "H6": 0.55, "H7": 0.6, "H8": 0.09, "H9": 0.08, "H10": 0.6, "H11": 0.12, "H12": 0.14, "H13": 0.07, "H14": 0.1, "N1": -1.33, "N2": -1.38, "N3": -1.37}, "mean_basin_volumes_Å3": {"C": 9.7, "H": 4.5, "O": 19.3, "N": 13.4, "Cl": 33.8}}, "ground_state": {"method": "r²SCAN+rVV10", "program": "our DFT code", "energy_above_hull_meV_per_atom": 156, "magnetic_order": "none"}, "notes_on_the_results": {"notes": ["The remaining notes are on the crystal's structure and ground state.", "Its volume ends 7% smaller than in the measured structure from which it began. The calculation leaves out thermal and zero-point expansion."]}, "run_times": {"this_property": ["Our DFT code, r²SCAN+rVV10 single point with Bader charges (60 atoms, 80 k-points): 40 s on 16 vCPUs (AMD EPYC)."]}}